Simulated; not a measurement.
{"formula": "Mg2P2O7", "space_group": "C2/m", "property": "point defect", "of": {"defect": "N on O's site", "site": ["O", "2c", 0, 0, 0.5]}, "method": {"name": "r²SCAN supercell at one k-point, searched from several starting structures in PBEsol, relaxed in VASP, given its energies by single points in our DFT code, corrected for its size, and set against HSE06's band edges", "program": "VASP 6.6.1 for the supercells' structures, with our DFT code for their energies, our DFT code for the band edges and the permittivity, and pydefect 0.10.1 for the correction", "known_error": "Twenty-four acceptors' levels were 0.26 eV from measured ones on average, and mostly too deep; formation energies were 0.5 eV off for Schottky and Frenkel pairs, nearly all in halides, and a like calculation of neutral oxygen vacancies was 0.8 eV off. All those tests but the oxygen vacancies' had VASP's energies for the supercells, and not our DFT code's. The cells weren't relaxed again in our DFT code, which would usually change the energies only slightly. A capture's relaxation and emission peak are more sensitive to that."}, "notes": ["The remaining notes are on the crystal's structure and ground state.", "The gap in r²SCAN is typically 20 to 30% too narrow, by our tests."], "caution": "Some of these results are doubtful; see the notes after them.", "structure": {"cell": {"a": 6.462, "b": 8.288, "c": 4.507, "beta": 103.66}, "sites": [["Mg", "4g", 0, 0.3121, 0], ["P", "4i", 0.2198, 0, 0.4065], ["O", "2c", 0, 0, 0.5], ["O", "4i", 0.3811, 0, 0.7131], ["O", "8j", 0.2264, 0.1524, 0.2203]], "relaxed_in": "r²SCAN", "starting_structure": "a calculated one from the Materials Project"}, "values": {"host_band_gap_eV": 7.5, "stable_charges": [0, -1], "further_charges_may_be_stable": true, "transition_levels": [{"charges": "0/-1", "above_valence_band_eV": 2.54, "below_conduction_band_eV": 4.96}], "formation_energy_with_fermi_level_at_valence_band_top_eV": {"0": 2.18, "-1": 4.72}, "formation_energy_with_fermi_level_in_mid_gap_eV": 0.97, "growth_for_these_energies": {"favours_the_defect": "most", "chemical_potentials_from_elements_at_0_K_eV": {"N": -1.03, "O": -3.42}, "in_equilibrium_with": ["N₂ gas at 1000 K and 1 bar", "elemental P", "solid Mg₃(PO₄)₂ from the Materials Project"]}, "unpaired_electrons": {"0": 1, "-1": 0}, "capture_of_a_carrier": {"charge_before": 0, "captures": "electron", "zero_phonon_line_eV": 4.96, "relaxation_energy_eV": 1.49, "mean_phonon_energy_meV": 96, "huang_rhys_factor": 15.6, "classical_barrier_to_nonradiative_capture_eV": 2.01, "emission_peak_if_radiative_eV": 3.46, "emission_width_at_300_K_eV": 0.91}}, "ground_state": {"method": "r²SCAN", "program": "our DFT code", "energy_above_hull_meV_per_atom": 0, "magnetic_order": "none"}, "notes_on_the_results": {"notes": ["Charges from +1 to −1 were calculated, in a supercell of 88 atoms whose images lie 9.8 Å apart. There, at one mean-value k-point, away from Γ, VASP relaxed ten defect structures with PBEsol, and then, with r²SCAN, the best at each charge that the defect held. A relaxation stops, often at its first step in the second functional, once it is predicted to gain under 4 meV more in the first or 8 meV in the second, and that gain is counted. One that runs out of steps may have up to 50 meV left. The size correction (after Kumagai and Oba) uses a static permittivity of 6.1 to 11.6 by axis. Of three sites it is on the one that is lowest at a charge of −1, by 1.22 and 1.43 eV in PBEsol. Its other charges were started only there, and on another site its levels may differ.", "Aligned by the mean electrostatic potential, HSE06's valence-band top lies 0.88 eV below r²SCAN's, and its conduction-band bottom 0.31 eV above r²SCAN's, whose gap is 6.31 eV with the supercell's settings. Unless it is said below, a deep level stays put while those edges move, so its depth changes by that edge's shift.", "The formation energies and levels are from single points in our DFT code with r²SCAN, at the same k-point, on the structures that VASP relaxed: the perfect cell's and the defect's at charges of +1, 0 and −1. The elements' energies are our DFT code's too, as the chemical potentials are. The structures, the spins, the orbitals that decide which states count and the relaxation that follows a capture are VASP's. So are r²SCAN's own gap and band edges above, and the energy by which the perfect crystal traps a carrier, which therefore compares only roughly with the energies here.", "At a charge of −1, it has 2 P at 1.54 Å, where O had 2 P at 1.57 Å. At a charge of 0, with one unpaired electron and 60% of the atoms' spin on one N, it has 2 P at 1.60 Å, where O had 2 P at 1.57 Å. At a charge of +1, it has 2 P at 1.63 Å, where O had 2 P at 1.57 Å.", "At a charge of 0 the defect can capture an electron from the conduction-band bottom, which frees 4.96 eV. The atoms then move, by 1.6 amu^½ Å in mass-weighted distance, and give 1.49 eV to phonons, so the emission peaks at 3.46 eV. Of that relaxation, 0.51 eV is the correction for the cell's size, mostly for the ions' polarisation beyond it. The motion and its forces are only those within the cell. By the forces that set off that motion, the phonons' mean energy is 96 meV, and so the Huang–Rhys factor is 16. That makes the band 0.89 eV wide at half its height in the cold, and 0.91 eV at 300 K. The two states' parabolas cross 2.0 eV up, which is the classical barrier to capture without light. Any error in HSE06's gap passes into these energies. Stiff modes rule the phonons' mean energy, so the Huang–Rhys factor is a lower bound. The electron is taken from its band's edge, though by this method it first traps itself in this crystal, by 1.68 eV, which would lower the zero-phonon line by as much. In our tests in GaN, this method's emission peaks were 0.15 to 0.9 eV too low.", "At a charge of +1, but for the move of the valence-band top to HSE06's, holes are bound hardly more deeply than in the perfect crystal, if at all, and may lie on the host. So that charge isn't counted. Whether a charge more positive than 0 is stable isn't known, since that turns on an energy that this method can't give.", "These numbers aren't settled, and are only for information. With the Fermi level at the valence-band top, the formation energy came out at 1.69 eV at a charge of +1. Counted from the valence-band top, the runs put the level (+1/0) at 0.49 eV.", "N₂ and O₂ are taken as no richer than at 1000 K and 1 bar, and all else is at 0 K. With the Fermi level less than 2.78 eV below the conduction-band bottom its energy is below zero, so it would form until it had pushed the Fermi level back.", "Only the nearest neighbours are listed, so longer bonds may be left out. HSE06 often makes so wide a gap too narrow, by a few tenths of an eV or, in the widest, by over 2 eV, so levels may lie further from one edge or both than is given, and one just inside the true gap may be missed. The edges' error also passes into the formation energies of charged states, and of those with a shallow or localised carrier.", "Another form of this crystal is 4 meV per atom lower, so this one may be unstable to a distortion that this supercell can't hold."]}, "run_times": {"this_property": ["Our DFT code, r²SCAN single point, 5 runs: from 5 s (11 atoms, 80 k-points) to 37 s (88 atoms, 1 k-point, spin-polarised) on 4 vCPUs, summing to 1.7 min.", "Our DFT code, HSE06 single point with band energies (11 atoms, 48 k-points, bands at 2 k-points): 16 s on 16 vCPUs (AMD EPYC).", "Our DFT code, r²SCAN single point with band energies (11 atoms, 192 k-points, bands at 4 k-points): 6 s on 4 vCPUs (AMD EPYC).", "Our DFT code, r²SCAN DFPT Γ-point phonons, permittivity and Born charges with their ground state (11 atoms, 80 k-points, further k-points of its own for the field's response): 13 s on 16 vCPUs (AMD EPYC).", "pydefect, finite-size charge corrections, 11 runs: 2 to 4 s each on 4 vCPUs (AMD EPYC), summing to 33 s.", "Its runs, timed or not, include those on the perfect crystal, and any on an element, but not those behind its hull of competing phases."]}}